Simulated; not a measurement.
{"formula": "C14H15N3O", "space_group": "P2_1", "property": "effective masses", "method": {"name": "r²SCAN+rVV10 without spin–orbit coupling or phonons, as the bare bands' conductivity masses, averaged over each edge's carriers at 300 K", "program": "The DFT code and BoltzTraP2 26.3.1"}, "notes": ["A carrier's mass is the harmonic mean over directions.", "The distance to the next band is the least at one k-point, among the states within 0.1 eV of the edge.", "Values are capped at 50 mₑ. A heavier mass is only rough, and the interpolation's noise can make it far too light.", "Coordinates of k are in the reciprocal axes of the conventional cell.", "The remaining notes are on the crystal's structure and ground state.", "In a crystal of molecules, the gap in r²SCAN+rVV10 was typically 35 to 45% narrower than by G₀W₀ in our tests."], "caution": "Some of these results are doubtful; see the notes after them.", "values": {"electron_mass_mₑ": 1.6, "electron_masses_by_direction_mₑ": {"at 7° from a": 0.96, "at 7° from the normal to the ab plane": 1.3, "along b": 27}, "electron_density_of_states_mass_mₑ": 2.0, "effective_density_of_conduction_states_at_300_K_per_cm3": 7.1e+19, "conduction_bottom_at": "Γ", "distance_to_the_next_conduction_band_eV": 0.0, "hole_mass_mₑ": 5.0, "hole_masses_by_direction_mₑ": {"at 8° from the normal to the ab plane": 1.9, "at 8° from a": 17, "along b": "over 50"}, "hole_density_of_states_mass_mₑ": 6.0, "effective_density_of_valence_states_at_300_K_per_cm3": 3.7e+20, "valence_top_at": "Γ", "distance_to_the_next_valence_band_eV": 0.0}, "structure": {"cell": {"a": 4.554, "b": 23.707, "c": 5.616, "beta": 106.26}, "sites": [["C", "2a", -0.0057, 0, 0.4592], ["C", "2a", 0.1432, 0.2615, 0.6421], ["C", "2a", 0.1654, 0.9346, 0.8122], ["C", "2a", 0.1956, 0.2338, 0.8686], ["C", "2a", 0.2333, 0.5472, 0.5711], ["C", "2a", 0.2382, 0.582, 0.3721], ["C", "2a", 0.309, 0.3097, 0.6221], ["C", "2a", 0.2945, 0.8831, 0.2025], ["C", "2a", 0.3258, 0.128, 0.3616], ["C", "2a", 0.4523, 0.5563, 0.7965], ["C", "2a", 0.4144, 0.2548, 0.0742], ["C", "2a", 0.4209, 0.8032, 0.9458], ["C", "2a", 0.4627, 0.6232, 0.4063], ["C", "2a", 0.4708, 0.8309, 0.1717], ["H", "2a", 0.0272, 0.7455, 0.5197], ["H", "2a", 0.0209, 0.4814, 0.7224], ["H", "2a", 0.0675, 0.5775, 0.1936], ["H", "2a", 0.0685, 0.1959, 0.8842], ["H", "2a", 0.1518, 0.4029, 0.0291], ["H", "2a", 0.17, 0.8746, 0.3391], ["H", "2a", 0.2272, 0.0158, 0.5353], ["H", "2a", 0.1426, 0.159, 0.3304], ["H", "2a", 0.2761, 0.4563, 0.3457], ["H", "2a", 0.2693, 0.3309, 0.4443], ["H", "2a", 0.2512, 0.8195, 0.7847], ["H", "2a", 0.4539, 0.5299, 0.9555], ["H", "2a", 0.4775, 0.6507, 0.256], ["H", "2a", 0.4582, 0.9168, 0.279], ["H", "2a", 0.456, 0.2339, 0.252], ["O", "2a", 0.4416, 0.9405, 0.8255], ["N", "2a", 0.0626, 0.4581, 0.3697], ["N", "2a", 0.0741, 0.9029, -0.02], ["N", "2a", 0.3302, 0.0958, 0.1681]], "relaxed_in": "r²SCAN+rVV10", "starting_structure": "a measured one from the Crystallography Open Database"}, "ground_state": {"method": "r²SCAN+rVV10", "program": "dft", "energy_above_hull_meV_per_atom": 157, "magnetic_order": "none"}, "notes_on_the_results": {"notes": ["Holes, whose edge lies at Γ: 1.90 mₑ at 8° from the normal to the ab plane, 16.7 at 8° from a and 69 along b, with a harmonic mean of 4.99. Their density-of-states mass, with all bands and valleys, is 5.97 mₑ. At the edge's own wavevector, the next band lies 0.01 eV lower. Among the states within 0.1 eV of the edge, that vertical distance falls to zero.", "HSE06 puts the valence top at zone-boundary point k = (0.5, 0, −0.5), so the holes' masses may differ from these."], "on_the_method": {"known_error": "We have no test on crystals of molecules or on bands as narrow as its holes', whose masses depend strongly on the functional, and whose real carriers often hop as small polarons."}}, "run_times": {"this_property": ["r²SCAN+rVV10 single point with band energies, 5 runs (66 atoms, 20 k-points): from 35 s (bands at 45 k-points) to 3.3 min (bands at 320 k-points) on 16 vCPUs, summing to 8.9 min.", "BoltzTraP2, band interpolation and Boltzmann transport (66 atoms, 8 bands, 356 irreducible k-points): 5 s on 4 vCPUs (Intel Xeon).", "Together these used 2.4 vCPU-hours."]}}